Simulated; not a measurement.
{"material": "Ag(111) on ZrO₂(111) (baddeleyite structure)", "family": "metal films on oxides and halides", "design": {"metal": "Ag(111)", "substrate": "ZrO2(111)"}, "interface": "Ag(111) on ZrO₂(111) (baddeleyite structure)", "metal_structure": "fcc", "model": "A clean film on a clean face, at 0 K. It is strained to a common cell with at least six of its atoms to a layer, and never to a smaller one or a multiple of that, even where the two lattices match, so it usually meets the face at many different sites. The work of adhesion is the work to part them, or twice the metal's surface energy if that is less. The contact angle follows from it by the Young–Dupré equation.", "method": "r²SCAN+rVV10 with PAW at 450 eV, in the DFT code. The learned potential PET-MAD searched for the face's reconstruction and the film's placing, and DFT relaxed the lowest that it found, with the ceramic's lower half held and the film's outer layers rigid. There is no dipole correction. Each material's crystal and surface energy, and an insulator's band edges, were calculated once beforehand, and aren't among this design's timed runs.", "check_against_measurements": {"summary": "The work of adhesion was compared with published wetting, mostly read at second hand (Harding 1970, Ogino 1973, Li 1992, Gladkikh 2015, and others). Nearly all is of liquid drops, whose works were divided by 0.78, the median ratio of the liquids' measured tensions to the calculated surface energies. On 46 pairs, changes were 0.73 J/m² off, against 0.84 for predicting none, but changes of substrate alone were no better than predicting none, and Fe, Co and Ni on silica came out about 1 J/m² too low. So the least change is supported only for a change of metal. A single contact angle, fitted to all pairs, does better, at 0.60. Pairs that reacted in the laboratory were left out, though some are allowed here, such as Ti on MgO. The angle was not scored, and the height and the barrier are unchecked. Three pairs that were found later, on Y₂O₃ and BaTiO₃, were missed by 0.4 to 0.6 J/m², and leave those figures nearly as they are. Only 16 of the listed crystals were compared, so the rest are unchecked, as are films of Sb, Bi and compounds.", "properties": {"work of adhesion": {"bar": "missed, with an error in a change of 0.73 J/m² where at most 0.45 was allowed, and 73% of signs right where 80% were needed", "least_change_taken_as_resolved": "0.8 J/m²"}}, "failed": {"a work of adhesion's change between two substrates": "an error in a change of 0.68 J/m², against a bar of 0.45 and 0.60 for predicting no change"}}, "work_of_adhesion_J_per_m2": 0.68, "work_to_part_J_per_m2": 0.68, "work_to_part_before_sides_relax_J_per_m2": 0.73, "work_to_part_by_PET_MAD_J_per_m2": 0.36, "contact_angle_degrees": 117, "metal_surface_energy_J_per_m2": 1.24, "ceramic_surface_energy_mean_of_both_faces_J_per_m2": 1.57, "first_layer_above_highest_ceramic_atom_angstrom": 2.2, "first_layer_to_nearest_ceramic_atom": {"Ag–O": {"least_angstrom": 2.3, "mean_angstrom": 2.9}, "Ag–Zr": {"least_angstrom": 3.45, "mean_angstrom": 3.56}}, "area_angstrom2": 49.4, "film_principal_strains": [0.0416, -0.0576], "angle_as_laid_between_film_shortest_in_plane_bond_and_face_shortest_repeat_degrees": 19.7, "k_mesh": [4, 4, 1], "electron_barrier_with_HSE06_edges_eV": 1.35, "ceramic_HSE06_gap_on_its_mesh_eV": 5.23, "barrier_range_over_the_middle_atoms_eV": 0.81, "barrier_definition": "The bulk's HSE06 conduction edge, lined up on the electrostatic potential at the slab's middle atoms, less the slab's r²SCAN+rVV10 Fermi level. The range is the span of those atoms' line-ups. That span is between single sites of a thin, relaxed slab, and isn't the mean's error. In 101 test designs the innermost atoms alone moved the mean by at most about 0.25 eV.", "bulk_HSE06_and_r2SCAN_edges_seconds_on_16_CPUs": 103, "structure_relaxed_by_PET_MAD": {"cell_angstrom": [[7.328, 0.0, 0.0], [-3.144, 6.743, 0.0], [0.0, 0.0, 28.285]], "elements": ["O", "O", "O", "O", "Zr", "Zr", "Zr", "Zr", "O", "O", "O", "O", "O", "O", "O", "O", "Zr", "Zr", "Zr", "Zr", "O", "O", "O", "O", "O", "O", "O", "O", "Zr", "Zr", "Zr", "Zr", "O", "O", "O", "O", "Ag", "Ag", "Ag", "Ag", "Ag", "Ag", "Ag", "Ag", "Ag", "Ag", "Ag", "Ag", "Ag", "Ag", "Ag", "Ag", "Ag", "Ag", "Ag", "Ag", "Ag", "Ag", "Ag", "Ag", "Ag", "Ag", "Ag", "Ag"], "positions_angstrom": [[3.321, 3.567, 5.5], [-1.075, 2.902, 5.769], [1.007, 5.459, 5.839], [-2.502, 6.27, 6.024], [2.987, 5.273, 6.437], [-0.751, 4.881, 6.503], [4.346, 2.312, 6.693], [0.361, 1.599, 6.773], [5.783, 0.697, 7.093], [2.43, 1.574, 7.156], [4.626, 4.116, 7.619], [0.308, 3.471, 7.751], [-0.534, 5.826, 8.326], [2.45, 5.175, 8.499], [0.43, 0.945, 8.73], [4.364, 1.859, 8.908], [2.452, 0.882, 9.282], [5.877, 0.402, 9.359], [0.571, 4.445, 9.516], [4.01, 3.966, 9.634], [2.148, 2.985, 9.997], [-1.297, 3.904, 10.205], [0.859, 6.402, 10.398], [3.832, 5.77, 10.577], [6.153, 1.38, 11.174], [1.828, 0.748, 11.291], [4.032, 3.293, 11.783], [0.693, 4.135, 11.826], [-1.234, 3.228, 12.162], [2.128, 2.568, 12.18], [4.094, 6.704, 12.386], [0.337, 6.282, 12.434], [-1.51, 5.334, 12.814], [2.316, 6.12, 13.073], [0.247, 1.926, 13.159], [3.187, 1.27, 13.396], [3.269, 8.84, 15.612], [0.545, 7.878, 15.665], [5.164, 6.862, 15.741], [1.308, 10.74, 15.615], [5.946, 9.83, 15.7], [-0.665, 12.653, 15.554], [3.966, 11.69, 15.661], [4.913, 8.533, 18.065], [2.23, 7.56, 17.98], [6.869, 6.612, 18.05], [2.967, 10.45, 18.052], [0.282, 9.486, 18.051], [1.01, 12.365, 18.052], [5.668, 11.439, 18.038], [6.59, 8.231, 20.432], [3.899, 7.268, 20.432], [1.208, 6.304, 20.432], [4.645, 10.158, 20.432], [1.954, 9.194, 20.432], [2.7, 12.084, 20.432], [0.009, 11.121, 20.432], [3.5, 8.873, 22.785], [0.808, 7.91, 22.785], [5.445, 6.946, 22.785], [1.554, 10.8, 22.785], [6.191, 9.836, 22.785], [-0.391, 12.726, 22.785], [4.246, 11.763, 22.785]]}, "structure_relaxed_by_DFT": {"cell_angstrom": [[7.328, 0.0, 0.0], [-3.144, 6.743, 0.0], [0.0, 0.0, 28.285]], "elements": ["O", "O", "O", "O", "Zr", "Zr", "Zr", "Zr", "O", "O", "O", "O", "O", "O", "O", "O", "Zr", "Zr", "Zr", "Zr", "O", "O", "O", "O", "O", "O", "O", "O", "Zr", "Zr", "Zr", "Zr", "O", "O", "O", "O", "Ag", "Ag", "Ag", "Ag", "Ag", "Ag", "Ag", "Ag", "Ag", "Ag", "Ag", "Ag", "Ag", "Ag", "Ag", "Ag", "Ag", "Ag", "Ag", "Ag", "Ag", "Ag", "Ag", "Ag", "Ag", "Ag", "Ag", "Ag"], "positions_angstrom": [[3.321, 3.567, 5.5], [-1.075, 2.902, 5.769], [1.007, 5.459, 5.839], [-2.502, 6.27, 6.024], [2.987, 5.273, 6.437], [-0.751, 4.881, 6.503], [4.346, 2.312, 6.693], [0.361, 1.599, 6.773], [5.783, 0.697, 7.093], [2.43, 1.574, 7.156], [4.626, 4.116, 7.619], [0.308, 3.471, 7.751], [-0.534, 5.826, 8.326], [2.45, 5.175, 8.499], [0.43, 0.945, 8.73], [4.364, 1.859, 8.908], [2.452, 0.882, 9.282], [5.877, 0.402, 9.359], [0.571, 4.445, 9.516], [4.018, 3.965, 9.654], [2.148, 2.987, 9.989], [-1.295, 3.895, 10.177], [0.861, 6.399, 10.38], [3.851, 5.772, 10.554], [6.156, 1.379, 11.145], [1.849, 0.753, 11.275], [4.039, 3.28, 11.758], [0.684, 4.124, 11.793], [-1.224, 3.217, 12.16], [2.141, 2.574, 12.196], [4.114, 6.695, 12.38], [0.337, 6.27, 12.432], [-1.52, 5.326, 12.774], [2.324, 6.119, 13.013], [0.244, 1.914, 13.127], [3.184, 1.252, 13.372], [3.275, 8.85, 15.542], [0.556, 7.886, 15.613], [5.168, 6.871, 15.657], [1.319, 10.748, 15.552], [5.953, 9.835, 15.606], [-0.654, 12.655, 15.476], [3.983, 11.706, 15.58], [4.927, 8.537, 17.944], [2.242, 7.558, 17.884], [6.872, 6.607, 17.94], [2.976, 10.448, 17.94], [0.288, 9.49, 17.943], [1.017, 12.363, 17.939], [5.671, 11.435, 17.927], [6.58, 8.235, 20.282], [3.888, 7.272, 20.282], [1.197, 6.308, 20.282], [4.635, 10.162, 20.282], [1.943, 9.198, 20.282], [2.69, 12.088, 20.282], [-0.002, 11.125, 20.282], [3.489, 8.877, 22.635], [0.797, 7.914, 22.635], [5.434, 6.95, 22.635], [1.544, 10.804, 22.635], [6.18, 9.84, 22.635], [-0.401, 12.73, 22.635], [4.235, 11.767, 22.635]]}, "run_times": ["search of a film's placings with PET-MAD (64 atoms): 37 s on 16 vCPUs (Intel Xeon).", "r²SCAN+rVV10 relaxation of a slab, 5 runs (28 to 64 atoms): 36 to 504 s each on 16 vCPUs (AMD EPYC, Intel Xeon).", "r²SCAN+rVV10 levels of a slab (64 atoms): 39 s on 16 vCPUs (AMD EPYC)."]}